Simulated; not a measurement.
{"formula": "Mg14CrCu", "space_group": "P-6m2", "property": "relaxed structure and formation energy", "method": {"name": "r²SCAN", "program": "dft", "known_error": "On magnetic metals in our tests, it missed measured formation enthalpies by 0.08 eV per atom and volumes by 2% on average. Its competing phases and elements may have used any of our builds. Put on one zero, their energies agreed within 0.13 meV per atom in nine of ten, but about one magnetic run in fifty ended in another state."}, "notes": ["A learned potential took the relaxation's first steps, and DFT finished it. No distortion of lower symmetry was looked for, except any that an order of spins or orbitals brings, so the crystal may be unstable against one.", "The hull is built from a list of measured and predicted phases of these elements, in the same method. Most of those were relaxed by a learned potential and then loosely by DFT, which in a few left the potential's cell as it was.", "In our tests the cohesive energies of 22 transition metals missed by 0.4 eV per atom on average, and a compound carries its elements' errors in proportion.", "The states at the Fermi level are averaged over about 0.1 eV.", "A label such as Mg1 counts that element's sites, in the structure's order.", "The formation energy is relative to hcp Mg, antiferromagnetic bcc Cr and fcc Cu.", "The relaxed crystal is itself among the listed phases, one from the Materials Project.", "r²SCAN puts the magnetic metals Cr, Fe and Co too low in energy beside many of their compounds, so one that has been made can seem unstable, most of all where that element is among its competing phases. In our tests, the formation energies of CoSb, Co₂P, Zr₂Co, HfCo₂, FeGe, FeSi and Cr₃Si lay about 0.1 to 0.2 eV per atom above measured ones, but those of Pt's alloys with Cr or Fe (CrPt₃, FePt, FePt₃ and Fe₃Pt) lay about as far below.", "r²SCAN can give a metal moments that are too large, or that the real one lacks, and can choose the wrong order."], "caution": "Some of these results are doubtful; see the notes after them.", "structure": {"cell": {"a": 6.242, "c": 9.958}, "sites": [["Mg", "2g", 0, 0, 0.2481], ["Mg", "3j", 0.8321, 0.1679, 0], ["Mg", "3k", 0.8349, 0.1651, 0.5], ["Mg", "6n", 0.4946, 0.5054, 0.2558], ["Cr", "1c", "1/3", "2/3", 0], ["Cu", "1d", "1/3", "2/3", 0.5]], "relaxed_in": "r²SCAN", "before_relaxation": {"source": "a calculated one from the Alexandria database", "space_group": "P-6m2", "cell": {"a": 6.219, "c": 10.148}, "sites": [["Mg", "2g", 0, 0, 0.2483], ["Mg", "3j", 0.8323, 0.1677, 0], ["Mg", "3k", 0.8345, 0.1655, 0.5], ["Mg", "6n", 0.4951, 0.5049, 0.2543], ["Cr", "1c", "1/3", "2/3", 0], ["Cu", "1d", "1/3", "2/3", 0.5]]}}, "values": {"formation_energy_eV_per_atom": 0.053, "energy_above_hull_meV_per_atom": 71, "cohesive_energy_eV_per_atom": 1.91, "band_gap_eV": 0.0, "states_at_fermi_level_per_eV_per_atom": 0.33, "unenhanced_sommerfeld_coefficient_mJ_per_K2_per_mol_of_atoms": 0.77, "density_g_per_cm3": 2.25, "volume_Å3_per_atom": 21.0, "magnetic_order": "antiferromagnetic", "kind_of_order_is_decided_in_this_method": true, "net_moment_μB_per_formula_unit": 0.0, "dimensions_of_bonding": 3, "is_polar": false, "nearest_neighbours_Å": {"Mg–Cu": 2.99, "Mg–Mg": 3.02, "Mg–Cr": 3.09}, "neighbours": {"Mg1": "12 Mg (3 at 3.07, 3 at 3.08 and 6 at 3.12 Å) [anticuboctahedron]", "Mg2": "10 Mg at 3.07 to 3.14 Å and 2 Cr at 3.12 Å [anticuboctahedron]", "Mg3": "10 Mg at 3.05 to 3.15 Å and 2 Cu at 3.12 Å [anticuboctahedron]", "Mg4": "1 Cu at 2.99 Å, 10 Mg at 3.02 to 3.22 Å and 1 Cr at 3.09 Å [anticuboctahedron]", "Cr": "12 Mg (6 at 3.09 and 6 at 3.12 Å) [anticuboctahedron]", "Cu": "12 Mg (6 at 2.99 and 6 at 3.12 Å) [anticuboctahedron]"}, "lowest_mixture_of_other_formulas": [{"formula": "Mg", "share_of_atoms": 0.75}, {"formula": "Mg2Cu", "space_group": "Fddd", "share_of_atoms": 0.188, "formation_energy_eV_per_atom": -0.095, "structure_is_from": "the Materials Project"}, {"formula": "Cr", "share_of_atoms": 0.062}], "energy_above_that_mixture_meV_per_atom": 71}, "notes_on_the_results": {"notes": ["Another structure of this formula, one from the Materials Project in space group Amm2, lies 2 meV per atom above the crystal, which counts as a tie, and has nearly the same volume.", "A non-collinear magnetic order, of which none was calculated, is likely to be lower."]}, "run_times": {"relaxation_and_ground_state": ["The learned potential PET-OMat, first guess at the structure, which DFT may not use (16 atoms): 11 s on 4 vCPUs (AMD EPYC).", "r²SCAN single point (16 atoms, 48 k-points, spin-polarised): 43 s on 4 vCPUs (Intel Xeon).", "r²SCAN single point, 8 runs (spin-polarised): from 23 s (16 atoms, 196 k-points, light settings) to 3.1 min (32 atoms, 324 k-points) on 16 vCPUs (Intel Xeon), summing to 10 min.", "r²SCAN relaxation, 3 runs (spin-polarised): from 32 s (16 atoms, 144 k-points, 5 steps) to 12 min (32 atoms, 324 k-points, 5 steps) on 16 vCPUs, summing to 13 min.", "r²SCAN single point with band energies (32 atoms, 324 k-points, bands at 83 k-points, spin-polarised): 3.8 min on 16 vCPUs (Intel Xeon).", "Together these used 7.1 vCPU-hours."]}}